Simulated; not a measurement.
{"formula": "C9H13Cl2N3O4PtS", "space_group": "P-1", "property": "orbital make-up of the electronic states", "method": {"name": "r²SCAN+rVV10, with Löwdin's projections of the states", "program": "our DFT code", "known_error": "In our tests on 61 crystals, our DFT code and VASP agreed within 0.05 eV on a centre and 1 point on a share nine times in ten, but another choice of orbitals often changes a share by 10 to 60% of itself, and typically moves a centre by 0.1 eV, or by 0.3 for an early metal's d and 0.7 for a metal's p."}, "notes": ["Our DFT code projects the states on free atoms' orbitals, made orthogonal by Löwdin's method, and our own script averages over energy, so counts and shares are approximate.", "A shell's centre is the mean energy of the middle 80% of its filled states, over all its element's atoms, and its marks are the means around their 10% and 90% points. Its count includes its share of the bonds, so a formally empty shell has one too.", "Energies are from the valence-band top, and states are counted down to −12 eV. A shell may have gaps between its marks, so its centre is a mean and needn't be a level. Weight in a distant band can pull a mark far out, and the centre too.", "The shares of the highest filled and the lowest empty state are means over any states that are degenerate with them. Those within 0.3 eV can differ, since a flatter band nearby can outweigh that state.", "The rest of the states lies in shells that aren't named, such as most elements' outer s, or in no orbital, as between the atoms. Most metals' empty p shells aren't projected on, so their neighbours' counts and shares take in part of that weight.", "These states are calculated without spin–orbit coupling, which would split Pt 5d."], "caution": "Some of these results are doubtful; see the notes after them.", "values": {"filled_shells": {"N 2p": {"electrons_per_atom": 3.1, "centre_eV": -6.55, "lower_mark_eV": -9.7, "upper_mark_eV": -1.1}, "H 1s": {"electrons_per_atom": 0.6, "centre_eV": -6.45, "lower_mark_eV": -10.3, "upper_mark_eV": -4.0}, "Pt 5d": {"electrons_per_atom": 8.6, "centre_eV": -2.26, "lower_mark_eV": -5.7, "upper_mark_eV": -0.6}, "C 2p": {"electrons_per_atom": 2.8, "centre_eV": -5.44, "lower_mark_eV": -9.6, "upper_mark_eV": -1.9}, "O 2p": {"electrons_per_atom": 4.5, "centre_eV": -4.23, "lower_mark_eV": -8.8, "upper_mark_eV": -1.8}, "S 3p": {"electrons_per_atom": 2.4, "centre_eV": -6.76, "lower_mark_eV": -9.1, "upper_mark_eV": -3.4}, "Cl 3p": {"electrons_per_atom": 5.5, "centre_eV": -2.26, "lower_mark_eV": -4.1, "upper_mark_eV": -0.8}}, "shares_within_0.3_eV_of_the_valence_band_top_percent": {"N 2p": 42, "Pt 5d": 21, "O 2p": 17, "Cl 3p": 9, "C 2p": 8, "the rest": 2}, "shares_within_0.3_eV_of_the_conduction_band_bottom_percent": {"O 2p": 40, "C 2p": 29, "N 2p": 27, "the rest": 3}, "shares_of_the_highest_filled_state_percent": {"N 2p": 45, "O 2p": 18, "Pt 5d": 18, "Cl 3p": 10, "C 2p": 6, "the rest": 2}, "shares_of_the_lowest_empty_state_percent": {"O 2p": 38, "C 2p": 32, "N 2p": 26, "Pt 5d": 1, "H 1s": 1, "the rest": 3}}, "structure": {"cell": {"a": 6.885, "b": 9.259, "c": 12.58, "alpha": 93.51, "beta": 95.69, "gamma": 111.52}, "sites": [["N", "2i", 0.0772, 0.1901, 0.0552], ["N", "2i", 0.2441, 0.9007, 0.4918], ["N", "2i", 0.3249, 0.1627, 0.5432], ["H", "2i", 0.0108, 0.1251, 0.6733], ["H", "2i", 0.0053, 0.595, 0.1785], ["H", "2i", 0.051, 0.5591, 0.3163], ["H", "2i", 0.1163, 0.4518, 0.2119], ["H", "2i", 0.1452, 0.9737, 0.1645], ["H", "2i", 0.1598, 0.7894, 0.5044], ["H", "2i", 0.2128, 0.7313, 0.8547], ["H", "2i", 0.2973, 0.9209, 0.4197], ["H", "2i", 0.3012, 0.73, 0.0661], ["H", "2i", 0.3502, 0.8175, 0.6855], ["H", "2i", 0.3633, 0.2768, 0.4215], ["H", "2i", 0.4226, 0.207, 0.8847], ["H", "2i", 0.4203, 0.5891, 0.0914], ["Pt", "2i", 0.4201, 0.3596, 0.6443], ["C", "2i", 0.0241, 0.8728, 0.8524], ["C", "2i", 0.0322, 0.0149, 0.1957], ["C", "2i", 0.0537, 0.0388, 0.7128], ["C", "2i", 0.1052, 0.5624, 0.2375], ["C", "2i", 0.1663, 0.8149, 0.8134], ["C", "2i", 0.186, 0.9751, 0.6682], ["C", "2i", 0.2432, 0.8638, 0.7189], ["C", "2i", 0.2561, 0.0166, 0.5634], ["C", "2i", 0.4213, 0.7043, 0.1158], ["O", "2i", 0.0294, 0.291, 0.0126], ["O", "2i", 0.2078, 0.1416, 0.025], ["O", "2i", 0.3452, 0.8596, 0.2783], ["O", "2i", 0.3761, 0.179, 0.4384], ["S", "2i", 0.3622, 0.7079, 0.2499], ["Cl", "2i", 0.1977, 0.4352, 0.5263], ["Cl", "2i", 0.486, 0.4073, 0.2476]], "relaxed_in": "r²SCAN+rVV10", "starting_structure": "a measured one from the Crystallography Open Database"}, "ground_state": {"method": "r²SCAN+rVV10", "program": "our DFT code", "energy_above_hull_meV_per_atom": 392, "magnetic_order": "none"}, "notes_on_the_results": {"notes": ["What a shell has below the lowest energy that is counted, as in the 2s bands of N, O and F, is left out, so its count can be short. That limit may run through a band here, so the marks and centres of H 1s may depend on it.", "The remaining notes are on the crystal's structure and ground state.", "In our tests on crystals of molecules, so narrow a gap in r²SCAN+rVV10 was typically 25 to 40% narrower than HSE06's."]}, "run_times": {"this_property": ["Our DFT code, r²SCAN+rVV10 single point with density of states (66 atoms, 36 k-points, 315-point k-mesh for the density of states): 4.4 min on 16 vCPUs (Intel Xeon)."]}}